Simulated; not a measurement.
{"property": "hyperfine couplings of a paramagnetic defect, as ESR and ENDOR would see them", "host": "wurtzite GaN", "formula": "GaN", "defect": "Ca on a site of Ga next to a vacancy of N", "symbol": "Ca_Ga–v_N", "charge": 1, "spin_S": "1/2", "method": "Every coupling is calculated by DFT, and not measured, in the plane-wave PAW program VASP 6.6.1 (a patched build), with the tensors as in Szász, Hornos, Marsman and Gali (Phys. Rev. B 88, 075202). Each is under its method's name: the screened hybrid HSE06; DD-PBE0, an unscreened hybrid with a share of 1/ε∞ = 0.184 of exact exchange (with ε∞ from r²SCAN in our DFT code); the meta-GGA r²SCAN; or the GGA PBEsol. With less exact exchange a trapped carrier tends to spread further. The cell has 156 sites, on r²SCAN's lattice from our DFT code, with the Γ point alone, a cutoff of 405 eV and the PAW files Ca_sv_GW, Ga_d_GW and N. The starting structure and the spin came from an earlier search over sites, shapes and spins, in r²SCAN and HSE06 in our DFT code. HSE06 relaxed it at that spin, aiming at forces under 0.05 eV/Å. Each method was then made self-consistent at that one structure and spin, from HSE06's orbitals. To show the one k-point's error, which is probably smaller in the hybrids, PBEsol was also run on a 2×2×2 Monkhorst–Pack mesh. The contact term includes VASP's perturbative term for the core's polarisation at N, which VASP finds with a GGA's potential in every method. It leaves out the frozen core's polarisation at Ca and Ga. The calculation is scalar-relativistic, with no spin–orbit coupling, and so has no g shift and no orbital term. It has no vibrations either. Nuclear spins, moments and abundances are from EasySpin's table, after Stone (IAEA INDC(NDS)-0658 and 0650).", "lab_check": "For nuclei other than transition-metal guests' own, the method passed its check against 73 measured couplings of 45 centres: HSE06's median error in a coupling's size was 7%, with 65 within 30%. DD-PBE0's was 7%, r²SCAN's 10% and PBEsol's 19%. HSE06's median error in 16 measured quadrupole couplings' sizes was 8%, and 58 of 71 centres had the point group of their source's model. Signs weren't checked, and many of the measured values were read from abstracts or from others' tables. Another 8 measured centres have no finished calculation.", "known_error": "In tests in HSE06 on a few centres, the largest coupling of the atom with the most spin changed by up to 7% in a cell twice as large (5 centres, in SiC, AlN, Si₃N₄ and HfO₂), by up to 3% with a higher cutoff and finer grids (9 centres), and by under 1% when relaxed further (10). In the first two of those tests, weaker couplings changed by up to 11% and 6%. All of those were at the Γ point. For five more centres in smaller cells of InGaZnO₄, In₂O₃ and ZnO, three of them at a mean-value point, the higher cutoff and finer grids changed none by over 4%. In narrower gaps the spin reaches further, and the errors are larger: for Se⁺ in Si, in PBEsol, 512 sites on a mesh changed the nearest Si's coupling by about 20%, and a weaker one by over a factor of two. Each PAW file was tested on a few small radicals or free ions, against all-electron X2C in PySCF in the same functional, with the coupling's operator by our own code. Each isotope below has VASP's error in a for the worst test with s-like spin, and for the worst with pure p or d spin, whose a comes from polarisation alone, where there was such a test. Those errors are percentages of the all-electron HSE06 value, and a positive one lies on the side away from zero. With p or d spin, much of r²SCAN's and PBEsol's difference from HSE06 in a is this error in the core's treatment, so b and the atoms' spins compare the functionals more fairly. The field gradients weren't tested in that way. Quadrupole couplings of B, Zn, Ga, Ge and In may be somewhat off. Searching 61 defects again, with three times the random moves, found a lower state at 7 of their 183 stable charges (4%).", "definitions": "Couplings are for H = S·A·I, with the state's whole spin S, and include the sign of the isotope's magnetic moment. The isotropic part a is the contact term. The axial part b is half of the dipolar principal value of largest size, so an axial tensor has a + 2b along its axis and a − b across it. At g = 2, 28.0 MHz splits a line by 1 mT. Vzz is the electric field gradient's principal value of largest size, and η is |Vxx − Vyy|/|Vzz|. In the methods other than HSE06, b and Vzz are from the principal values whose axes lie nearest to HSE06's. An atom's spin is the net spin, in electrons, of all the space that is nearer to it than to any other atom, so a vacancy's is shared among its neighbours. The parts by angular momentum are those within its PAW sphere, which misses much of a diffuse orbital and can take in some of a neighbour's. Places are in Å from the defect's middle. They and the axes are in the Cartesian frame of the primitive cell below. A small v is a vacancy.", "structure_in_HSE06": {"in_words": "One Ca lies on a 4-fold site of Ga, with 3 N at 2.21 to 2.25 Å. A 4-fold site of N is empty, 1.69 Å from the Ca.", "atoms_as_element_x_y_z_spin": ["Ca -0.70 0.40 0.25 0.13", "Ga 0.74 -2.46 0.46 0.19", "Ga 2.50 0.59 0.46 0.19", "N -2.64 -0.50 -0.31 0.00", "N -0.89 2.54 -0.30 0.00", "N -0.88 0.51 2.48 0.00", "Ga 0.73 -0.42 -2.53 0.13"]}, "spin_on_all_atoms_by_element": {"HSE06": {"Ca": 0.13, "Ga": 0.55, "N": 0.32}, "DD-PBE0": {"Ca": 0.13, "Ga": 0.54, "N": 0.33}, "r²SCAN": {"Ca": 0.12, "Ga": 0.53, "N": 0.35}, "PBEsol": {"Ca": 0.12, "Ga": 0.52, "N": 0.36}, "PBEsol on the mesh": {"Ca": 0.12, "Ga": 0.51, "N": 0.37}}, "isotopes": {"⁴³Ca": {"I": "7/2", "γ/2π_MHz/T": -2.869, "Q_barn": -0.0408, "natural_abundance_percent": 0.135, "tests_on_radicals": {"with s-like spin": {"all_electron_a_in_HSE06_MHz": -299, "VASP's_error_percent": {"HSE06": 2, "r²SCAN": 3, "PBEsol": 3}}, "VASP's_error_in_b_in_HSE06_percent": -3}}, "⁶⁹Ga": {"I": "3/2", "γ/2π_MHz/T": 10.248, "Q_barn": 0.171, "natural_abundance_percent": 60.108, "tests_on_radicals": {"with s-like spin": {"all_electron_a_in_HSE06_MHz": 1783, "VASP's_error_percent": {"HSE06": -1, "r²SCAN": -3, "PBEsol": 0}}, "with pure p spin": {"all_electron_a_in_HSE06_MHz": -310, "VASP's_error_percent": {"HSE06": 22, "r²SCAN": 31, "PBEsol": 5}}, "VASP's_error_in_b_in_HSE06_percent": -2}}, "¹⁴N": {"I": "1", "γ/2π_MHz/T": 3.078, "Q_barn": 0.02044, "natural_abundance_percent": 99.632, "tests_on_radicals": {"with s-like spin": {"all_electron_a_in_HSE06_MHz": 127, "VASP's_error_percent": {"HSE06": 2, "r²SCAN": 13, "PBEsol": 5}}, "with pure p spin": {"all_electron_a_in_HSE06_MHz": 26.2, "VASP's_error_percent": {"HSE06": 6, "r²SCAN": 67, "PBEsol": 22}}, "VASP's_error_in_b_in_HSE06_percent": 3}}}, "about_the_shells": "No symmetry was imposed on the runs. The approximate point group has those of the crystal's operations that keep the nearby atoms within 0.07 Å (0.2 Å in a flexible network, if its bonds match), and the main spins and their couplings within 15%, in HSE06 or on a mesh if one was run. Spins and tensors are averaged over it, since the supercell and its k-point often have less symmetry than the defect. Where they split like nuclei by more than that, the group found is too low. A shell is the nuclei of one element that lie about as far from the defect's middle and whose principal values match within about 5% of the largest, by symmetry or by chance. Its values are their mean, and its place, neighbours and axis are those of one of them. Only the defect's own atoms, those with the most spin and the most strongly coupled are given, and none that lies nearly as close to the defect's image in the next cell. The values are for one frozen structure, whose spin can be gathered on fewer atoms than ESR finds. A real centre that hops or tunnels between like distortions shows their average, and one on another of the host's sites may differ.", "approximate_point_group": "Cs", "shells": [{"nucleus": "⁴³Ca", "count": 1, "role": "the defect's own", "place_Å": "-0.70 0.40 0.25", "from_the_nearest_atom_with_the_most_spin_Å": 3.21, "neighbours": "3 N at 2.21 to 2.25 Å", "spin_on_each_atom": {"HSE06": 0.133, "DD-PBE0": 0.13, "r²SCAN": 0.122, "PBEsol": 0.117, "PBEsol on the mesh": 0.119}, "spin_in_its_sphere_in_HSE06": {"s": 0.018, "p": 0.009, "d": 0.019}, "isotropic_a_MHz": {"HSE06": -40.8, "DD-PBE0": -39.1, "r²SCAN": -37.4, "PBEsol": -33.0, "PBEsol on the mesh": -28.2}, "axial_b_MHz": {"HSE06": -5.34, "DD-PBE0": -5.26, "r²SCAN": -5.28, "PBEsol": -4.92, "PBEsol on the mesh": -5.21}, "principal_values_in_HSE06_MHz": [-51.4, -35.5, -35.3], "axis_of_b_in_HSE06": "0.84 -0.49 -0.22", "quadrupole_coupling_eQVzz/h_MHz": {"HSE06": -3.11, "DD-PBE0": -3.12, "r²SCAN": -3.06, "PBEsol": -3.18, "PBEsol on the mesh": -2.96}, "η_in_HSE06": 0.08}, {"nucleus": "⁶⁹Ga", "count": 2, "role": "the one with the most spin in HSE06", "place_Å": "2.50 0.59 0.46", "neighbours": "3 N at 1.88 to 1.90 Å", "spin_on_each_atom": {"HSE06": 0.187, "DD-PBE0": 0.183, "r²SCAN": 0.179, "PBEsol": 0.167, "PBEsol on the mesh": 0.172}, "spin_in_its_sphere_in_HSE06": {"s": 0.007, "p": 0.05, "d": 0.01}, "isotropic_a_MHz": {"HSE06": 107, "DD-PBE0": 108, "r²SCAN": 125, "PBEsol": 136, "PBEsol on the mesh": 119}, "axial_b_MHz": {"HSE06": 34.9, "DD-PBE0": 34.7, "r²SCAN": 35.5, "PBEsol": 32.7, "PBEsol on the mesh": 34.7}, "principal_values_in_HSE06_MHz": [176, 71.8, 71.3], "axis_of_b_in_HSE06": "0.81 0.48 0.33", "quadrupole_coupling_eQVzz/h_MHz": {"HSE06": 78.1, "DD-PBE0": 77.3, "r²SCAN": 74.2, "PBEsol": 74.2, "PBEsol on the mesh": 72.7}, "η_in_HSE06": 0.12}, {"nucleus": "⁶⁹Ga", "count": 1, "caution": "Some of these results are doubtful; see the notes after them.", "place_Å": "0.73 -0.42 -2.53", "from_the_nearest_atom_with_the_most_spin_Å": 3.61, "neighbours": "3 N at 1.88 to 1.89 Å", "spin_on_each_atom": {"HSE06": 0.126, "DD-PBE0": 0.123, "r²SCAN": 0.119, "PBEsol": 0.117, "PBEsol on the mesh": 0.12}, "spin_in_its_sphere_in_HSE06": {"p": 0.028, "d": 0.008}, "isotropic_a_MHz": {"PBEsol": 12.7, "PBEsol on the mesh": 8.3}, "axial_b_MHz": {"HSE06": 21.3, "DD-PBE0": 21.5, "r²SCAN": 22.0, "PBEsol": 21.3, "PBEsol on the mesh": 22.7}, "principal_values_in_HSE06_MHz": [-35.8, -35.6, 28.2], "axis_of_b_in_HSE06": "0.01 -0.01 1.00", "quadrupole_coupling_eQVzz/h_MHz": {"HSE06": 90.7, "DD-PBE0": 89.8, "r²SCAN": 87.2, "PBEsol": 86.1, "PBEsol on the mesh": 85.3}, "η_in_HSE06": 0.06, "notes_on_the_results": {"caution": ["Between the one k-point and the mesh, PBEsol differs by over a third in this shell's largest hyperfine coupling, so every method is rough there."]}}, {"nucleus": "⁶⁹Ga", "count": 2, "caution": "Some of these results are doubtful; see the notes after them.", "place_Å": "-0.91 -5.02 0.40", "from_the_nearest_atom_with_the_most_spin_Å": 3.04, "neighbours": "4 N at 1.93 to 1.99 Å", "spin_on_each_atom": {"HSE06": 0.004, "DD-PBE0": 0.004, "r²SCAN": 0.005, "PBEsol": 0.005, "PBEsol on the mesh": 0.004}, "spin_in_its_sphere_in_HSE06": {"s": 0.002, "p": 0.002, "d": 0.001}, "isotropic_a_MHz": {"HSE06": 29.6, "DD-PBE0": 31.5, "r²SCAN": 34.1, "PBEsol": 39.6, "PBEsol on the mesh": 17.3}, "axial_b_MHz": {"HSE06": 1.71, "DD-PBE0": 1.77, "r²SCAN": 1.87, "PBEsol": 1.81, "PBEsol on the mesh": 1.93}, "principal_values_in_HSE06_MHz": [33.0, 28.0, 27.7], "axis_of_b_in_HSE06": "-0.13 0.93 -0.34", "quadrupole_coupling_eQVzz/h_MHz": {"HSE06": 13.1, "DD-PBE0": 13.1, "r²SCAN": 12.9, "PBEsol": 13.0, "PBEsol on the mesh": 12.6}, "η_in_HSE06": 0.42, "notes_on_the_results": {"caution": ["Between the one k-point and the mesh, PBEsol differs by over a third in this shell's largest hyperfine coupling, so every method is rough there."]}}, {"nucleus": "⁶⁹Ga", "count": 2, "caution": "Some of these results are doubtful; see the notes after them.", "place_Å": "5.53 0.52 0.40", "from_the_nearest_atom_with_the_most_spin_Å": 3.02, "neighbours": "4 N at 1.92 to 1.98 Å", "spin_on_each_atom": {"HSE06": 0.004, "DD-PBE0": 0.004, "r²SCAN": 0.005, "PBEsol": 0.005, "PBEsol on the mesh": 0.004}, "spin_in_its_sphere_in_HSE06": {"s": 0.001, "p": 0.002, "d": 0.001}, "isotropic_a_MHz": {"HSE06": 23.7, "DD-PBE0": 25.3, "r²SCAN": 26.8, "PBEsol": 31.9, "PBEsol on the mesh": 15.9}, "axial_b_MHz": {"HSE06": 1.92, "DD-PBE0": 1.97, "r²SCAN": 2.09, "PBEsol": 1.96, "PBEsol on the mesh": 2.11}, "principal_values_in_HSE06_MHz": [27.6, 22.0, 21.6], "axis_of_b_in_HSE06": "0.71 0.60 0.37", "quadrupole_coupling_eQVzz/h_MHz": {"HSE06": 12.3, "DD-PBE0": 12.3, "r²SCAN": 12.0, "PBEsol": 12.0, "PBEsol on the mesh": 11.7}, "η_in_HSE06": 0.66, "notes_on_the_results": {"caution": ["Between the one k-point and the mesh, PBEsol differs by over a third in this shell's largest hyperfine coupling, so every method is rough there."]}}, {"nucleus": "⁶⁹Ga", "count": 2, "caution": "Some of these results are doubtful; see the notes after them.", "place_Å": "2.32 0.53 -4.85", "from_the_nearest_atom_with_the_most_spin_Å": 5.31, "neighbours": "4 N at 1.92 to 1.99 Å", "spin_on_each_atom": {"HSE06": 0.004, "DD-PBE0": 0.004, "r²SCAN": 0.004, "PBEsol": 0.004, "PBEsol on the mesh": 0.003}, "spin_in_its_sphere_in_HSE06": {"s": 0.001, "p": 0.002, "d": 0.001}, "isotropic_a_MHz": {"HSE06": 21.0, "DD-PBE0": 22.7, "r²SCAN": 24.7, "PBEsol": 30.0, "PBEsol on the mesh": 10.5}, "axial_b_MHz": {"HSE06": 1.52, "DD-PBE0": 1.57, "r²SCAN": 1.68, "PBEsol": 1.61, "PBEsol on the mesh": 1.79}, "principal_values_in_HSE06_MHz": [24.1, 19.6, 19.4], "axis_of_b_in_HSE06": "0.10 0.15 0.98", "quadrupole_coupling_eQVzz/h_MHz": {"HSE06": 17.7, "DD-PBE0": 17.6, "r²SCAN": 17.4, "PBEsol": 17.0, "PBEsol on the mesh": 16.7}, "η_in_HSE06": 0.55, "notes_on_the_results": {"caution": ["Between the one k-point and the mesh, PBEsol differs by over a third in this shell's largest hyperfine coupling, so every method is rough there."]}}, {"nucleus": "⁶⁹Ga", "count": 1, "caution": "Some of these results are doubtful; see the notes after them.", "place_Å": "-0.91 0.53 -4.80", "from_the_nearest_atom_with_the_most_spin_Å": 6.27, "neighbours": "4 N at 1.93 to 2.03 Å", "spin_on_each_atom": {"HSE06": 0.002, "DD-PBE0": 0.003, "r²SCAN": 0.003, "PBEsol": 0.003, "PBEsol on the mesh": 0.002}, "spin_in_its_sphere_in_HSE06": {"s": 0.001, "p": 0.001}, "isotropic_a_MHz": {"HSE06": 12.6, "DD-PBE0": 13.7, "r²SCAN": 15.4, "PBEsol": 18.8, "PBEsol on the mesh": 6.37}, "axial_b_MHz": {"HSE06": 0.99, "DD-PBE0": 1.02, "r²SCAN": 1.08, "PBEsol": 1.04, "PBEsol on the mesh": 1.05}, "principal_values_in_HSE06_MHz": [14.5, 11.7, 11.5], "axis_of_b_in_HSE06": "-0.15 0.09 0.98", "quadrupole_coupling_eQVzz/h_MHz": {"HSE06": 20.1, "DD-PBE0": 20.0, "r²SCAN": 19.8, "PBEsol": 19.5, "PBEsol on the mesh": 19.2}, "η_in_HSE06": 0.38, "notes_on_the_results": {"caution": ["Between the one k-point and the mesh, PBEsol differs by over a third in this shell's largest hyperfine coupling, so every method is rough there."]}}, {"nucleus": "¹⁴N", "count": 2, "place_Å": "2.29 0.51 2.35", "from_the_nearest_atom_with_the_most_spin_Å": 1.9, "neighbours": "4 Ga at 1.90 to 1.97 Å", "spin_on_each_atom": {"HSE06": 0.033, "DD-PBE0": 0.033, "r²SCAN": 0.034, "PBEsol": 0.032, "PBEsol on the mesh": 0.033}, "spin_in_its_sphere_in_HSE06": {"s": 0.003, "p": 0.021}, "isotropic_a_MHz": {"PBEsol": 6.91, "PBEsol on the mesh": 4.12}, "core's_part_of_a_in_HSE06_MHz": -1.52, "axial_b_MHz": {"HSE06": 1.71, "DD-PBE0": 1.72, "r²SCAN": 1.81, "PBEsol": 1.57, "PBEsol on the mesh": 1.71}, "principal_values_in_HSE06_MHz": [10.2, 5.14, 5.07], "axis_of_b_in_HSE06": "0.51 0.29 0.81", "quadrupole_coupling_eQVzz/h_MHz": {"HSE06": 0.77, "DD-PBE0": 0.76, "r²SCAN": 0.77, "PBEsol": 0.7, "PBEsol on the mesh": 0.65}, "η_in_HSE06": 0.44}], "agreement_between_methods": {"about": "Each is against HSE06. The overlap is 1 − Σ|s − s′|/Σ(|s| + |s′|) over all atoms, and is 1 where their spins are the same. The counts and the mean are over the shells above that have a principal value of 5 MHz or more in HSE06, and the mean is of the changes' sizes, in the principal value whose axis lies nearest to that of HSE06's largest.", "DD-PBE0": {"overlap_of_the_atoms'_spins": 0.99, "shells_with_the_same_sign_of_a": "8 of 8", "same_strongest_shell": true, "mean_change_in_the_largest_principal_value_percent": 5}, "r²SCAN": {"overlap_of_the_atoms'_spins": 0.96, "shells_with_the_same_sign_of_a": "8 of 8", "same_strongest_shell": true, "mean_change_in_the_largest_principal_value_percent": 15}, "PBEsol": {"overlap_of_the_atoms'_spins": 0.93, "shells_with_the_same_sign_of_a": "7 of 8", "same_strongest_shell": true, "mean_change_in_the_largest_principal_value_percent": 31}}, "host_crystal": {"space_group": "P6_3mc", "primitive_cell_Å": ["3.1839 0.0000 0.0000", "-1.5920 2.7574 0.0000", "0.0000 0.0000 5.1846"], "supercell_matrix": [[3, -1, 1], [-2, -3, 2], [1, -2, -2]], "nearest_image_Å": 12.6}, "run_times": ["a rough start in PBEsol or PBEsol+U, an HSE06 relaxation, and the couplings in HSE06 and then in the three other methods, and in PBEsol on a mesh, in VASP (155 atoms): 8,939 s on 32 vCPUs (Intel Xeon)."]}